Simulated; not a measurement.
{"fragment": "SiH3OCH(CH2N(CH3)2)(CH3)", "formula": "SiC5H15NO", "face": "δ-Ni₂Si(100)", "about": "Part of a network of reactions for the thermal atomic layer deposition of Ni2Si on itself. The slab was cut from the crystal at rev-vdW-DF2's lattice (a = 5.016, b = 3.715, c = 7.040 Å), and is 6.9 Å thick, with its lowest 44% of atoms held and Ni outermost. In rev-vdW-DF2 it had the lowest surface energy, by only 1 to 3%, of 57 endings of 9 low-index faces that aren't polar, each in its smallest cell, at chemical potentials midway between those of the film's equilibria with its two neighbouring solids. In rev-vdW-DF2's tests of this slab with Cl, CO and an adatom, a finer k-mesh than the energies' moved an energy of adsorption by up to 0.007 eV (0.5%), a wider cell (where the site was the same) by 0.009 eV (0.7%), and more held layers by 0.07 eV (5.0%), where the percentages are of those energies' mean size. The film is taken to be this form of the crystal, though it may grow in another, or be amorphous.", "method": "Plane-wave PAW DFT. rev-vdW-DF2 made the structures and vibrations, from starts that learned potentials proposed, and r²SCAN+rVV10, optB88-vdW and RPBE are single points on those structures. optB88-vdW is close kin to rev-vdW-DF2, so their agreement shows little, and RPBE has no dispersion, so it binds large fragments too weakly. A star marks what is adsorbed. Each fragment is alone in its cell on a clean face, where a film that grows is crowded and rough. Energies are electronic, with no zero-point energy unless they say so. The slab is Ni48Si24, with its lowest 32 atoms held, in a cell of 1.05 nm² by 25 Å, with a dipole correction. Its k-mesh is 2×2 shifted for structures and 3×3 for energies, which are extrapolated from a Gaussian smearing of 0.2 eV. Each energy had a search for lower electronic states. rev-vdW-DF2's also tested for a magnet, and the other methods have spin only where it found one. Free molecules and solids were relaxed in rev-vdW-DF2 too, in cells and meshes of their own, and each method has one cutoff for them and the slab. Atoms count as bonded within 1.22 times the sum of their covalent radii plus 0.1 Å, and hollows of different stacking aren't told apart. Wavenumbers are with the slab held still, so by the reduced mass the stretch of a bond to one of its atoms is too low, by up to about half where that atom is much the lighter.", "search": "The learned potential PET-MAD relaxed 112 starts, which were made by bringing the free molecule down onto the face, and as that could put its centre on the slab, 72 more that were docked. It then tried 96 changes to the lowest. Another learned potential relaxed 144 more starts. DFT relaxed 3 of the proposed structures.", "known_errors": ["Against 9 binding energies of H, O and small molecules on Ru, Rh and Ir, derived from measurements, the mean absolute error was 0.33 eV (29% of the mean size) in rev-vdW-DF2, 0.49 (43%) in r²SCAN+rVV10, 0.33 (29%) in optB88-vdW and 0.29 (25%) in RPBE. In rev-vdW-DF2, all of them were too strong. RPBE's error is mostly that of NH₃ and two alkanes, which it binds too weakly or not at all. In rev-vdW-DF2, 7 differences between them of over 0.2 eV (0.61 on average) were 25% off, and 100% had the right sign. So rev-vdW-DF2 missed our pass mark (0.2 eV and 25%, with differences under 50% off and 85% right in sign). Trends between faces are barely tested. No measured case had a halogen, a precursor or a large ligand, or was on Mo or a compound.", "A random 75 early fragments were searched again, about three times as hard and from another seed. In rev-vdW-DF2 that found a state over 0.1 eV lower (3% of a mean formation energy) in 6 of them, by at most 0.8 eV. The larger ones among them had had about 50 to 65 starts on PET-MAD, where later ones have 112."], "first_starts_that_became_something_else_on_PET-MAD": {"SiH2OCH(CH2N(CH3)2)(CH3)* + H*": 9, "cyclo[CH(CH3)CH2N(CH3)2SiH3O]*": 8, "cyclo[CH(CH3)CH2N(CH3)2SiH2O]* + H*": 4, "cyclo[CH(CH3)CH2N(CH3)2SiHO]* + 2 H*": 1}, "adsorption_energy_eV": {"reaction": "SiH3OCH(CH2N(CH3)2)(CH3)(g) → SiH3OCH(CH2N(CH3)2)(CH3)*", "rev-vdW-DF2": -3.09, "r²SCAN+rVV10": -3.53, "optB88-vdW": -3.03, "RPBE": -1.48, "range": "2.05 eV, 74% of their mean size (0.50 eV without RPBE)", "signs": "agree"}, "formation_energy_eV": {"reaction": "5 CH4(g) + NH3(g) + H2O(g) + SiH4(g) → SiH3OCH(CH2N(CH3)2)(CH3)* + 7 H2(g)", "rev-vdW-DF2": 0.74, "r²SCAN+rVV10": 0.83, "optB88-vdW": 0.7, "RPBE": 3.78, "range": "3.08 eV, 204% of their mean size (0.13 eV without RPBE)", "signs": "agree"}, "desorption": {"about": "Whole, by detailed balance with an ideal gas, assuming that every collision sticks with no barrier, on 15 sites a nm². It may react sooner. The adsorbate's atoms vibrate harmonically on a rigid slab, with imaginary modes and those under 50 cm⁻¹ raised to that, which understates the entropy of what is loosely bound.", "°C": [200, 300, 400], "rev-vdW-DF2_zero_point_change_on_adsorbing_eV": -0.01, "free_energy_of_adsorption_at_10_Pa_eV": {"rev-vdW-DF2": [-1.58, -1.27, -0.95], "r²SCAN+rVV10": [-2.02, -1.71, -1.4], "optB88-vdW": [-1.52, -1.21, -0.9], "RPBE": [0.03, 0.34, 0.65]}, "log10_rate_constant_per_s": {"rev-vdW-DF2": [-13.0, -7.3, -3.4], "r²SCAN+rVV10": [-17.7, -11.2, -6.7], "optB88-vdW": [-12.4, -6.8, -3.0], "RPBE": [4.1, 6.8, 8.6], "range": [21.8, 18.0, 15.3], "range_without_RPBE": [5.3, 4.4, 3.7]}}, "in_rev-vdW-DF2": {"bonded": "N to 1 Ni; Si to 2 Ni; H to 1 Ni (×2)", "bonds_to_the_slab_Å": {"N10–Ni(s)": [2.06], "Si20–Ni(s)": [2.26, 2.29], "H21–Ni(s)": [1.55], "H23–Ni(s)": [1.55]}, "own_bonds_Å": {"C1–C5": 1.52, "C5–C7": 1.52, "C7–N10": 1.5, "N10–C11": 1.49, "N10–C15": 1.49, "C5–O19": 1.43, "O19–Si20": 1.67, "Si20–H21": 1.81, "Si20–H22": 1.49, "Si20–H23": 1.76}, "bader_charge_e": 0.06, "bader_charges_e": {"C1": 0.02, "C5": 0.5, "C7": 0.29, "N10": -0.91, "C11": 0.28, "C15": 0.29, "O19": -1.35, "Si20": 2.21}, "work_function_eV": {"clean": 4.95, "with_it": 4.14}, "d_band_centre_of_the_bonded_atoms_when_clean_eV": -1.43, "largest_move_of_a_slab_atom_Å": 0.47, "wavenumbers_cm-1": "60 63 84 106 160 178 193 198 226 235 249 271 301 320 330 334 422 449 471 513 525 533 656 693 766 819 826 880 905 946 959 971 997 1053 1079 1091 1123 1139 1168 1204 1259 1284 1336 1350 1363 1385 1400 1415 1419 1425 1433 1438 1441 1446 1671 1682 2149 2780 2888 2892 2907 2940 2962 2982 3006 3012 3017 3029 3100", "structure_Å": "C1 0.00 0.00 3.23; H2 -0.13 -0.06 4.32; H3 1.02 -0.33 2.97; H4 -0.10 1.05 2.93; C5 -1.05 -0.84 2.51; H6 -0.86 -0.75 1.41; C7 -0.90 -2.31 2.88; H8 0.15 -2.58 2.67; H9 -1.08 -2.43 3.96; N10 -1.74 -3.31 2.15; C11 -3.14 -3.28 2.65; H12 -3.69 -4.12 2.20; H13 -3.63 -2.35 2.37; H14 -3.15 -3.38 3.75; C15 -1.20 -4.65 2.50; H16 -0.16 -4.74 2.13; H17 -1.21 -4.79 3.60; H18 -1.80 -5.43 2.02; O19 -2.35 -0.34 2.82; Si20 -3.37 0.50 1.80; H21 -2.19 1.73 1.19; H22 -4.11 1.42 2.72; H23 -4.67 -0.67 1.62; Ni(s) -1.72 -3.10 0.10; Ni(s) -2.62 1.26 -0.22; Ni(s) -4.39 -0.58 0.10"}, "doubts": ["Some of these results are doubtful; see the notes after them."], "notes_on_the_results": {"doubts": ["In DFT 1 of its 3 starts didn't stay whole, and the lowest of those became SiH2OCH(CH2N(CH3)2)(CH3)* + H*, so this minimum may be a high and short-lived one, whose energy is no guide to how strongly the face binds it."]}, "run_times": ["a search for a fragment's poses with the learned potential PET-MAD (95 atoms): 1,350 s on 16 vCPUs (AMD EPYC).", "relaxations with a learned potential, and not DFT (95 atoms): 31 s on one shared H100.", "rev-vdW-DF2 relaxation of a slab, 4 runs (72 to 95 atoms): 23 to 559 s each on 16 vCPUs (AMD EPYC, Intel Xeon).", "rev-vdW-DF2 single point on a slab, with a search for lower electronic states, 3 runs (72 to 95 atoms): 17 to 297 s each on 16 vCPUs (AMD EPYC).", "r²SCAN+rVV10 single point on a slab, with a search for lower electronic states, 2 runs (72 to 95 atoms): 100 to 239 s each on 16 vCPUs (AMD EPYC, Intel Xeon).", "optB88-vdW single point on a slab, with a search for lower electronic states, 2 runs (72 to 95 atoms): 37 to 53 s each on 16 vCPUs (AMD EPYC).", "RPBE single point on a slab, with a search for lower electronic states, 2 runs (72 to 95 atoms): 30 to 44 s each on 16 vCPUs (AMD EPYC).", "rev-vdW-DF2 force constants of an adsorbate by finite differences in the DFT code, 4 runs (95 atoms): 390 to 2,220 s each on 16 vCPUs (AMD EPYC, Intel Xeon)."]}